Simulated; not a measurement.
{"material": "amorphous Al₀.₆Nb₀.₄O₁.₉ on 4H-SiC", "family": "amorphous insulators on GaN and silicon carbide", "design": {"channel": "4H-SiC", "host": "Al", "guest": "Nb", "share": 0.4, "nitrogen": 0}, "what": "one periodic stack of amorphous Al₀.₆Nb₀.₄O₁.₉ and 4H-SiC(0001), with two interfaces", "formula": "Al22Nb14C120H24O80Si120", "method": "Quenched from the melt with the learned potential PET-MAD, and partly relaxed in r²SCAN with the channel's inner planes held. The barriers use this stack's line-up, HSE06 edges for the channel, and dielectric-dependent PBE0 edges for the vibrating glass. The channel is two mirrored halves, whose backs are capped with hydrogen and face each other across a gap.", "check_against_measurements": {"summary": "Barriers for holes were compared with 18 photoemission values from three groups, mostly of simple oxides on GaN. A change of insulator within one group's values was 0.63 eV off, against 1.03 eV for predicting no change, but among the metal oxides alone it was hardly better than predicting no change. Barriers for electrons failed the same check (1.6 eV off, no better than no change), and oxynitrides, the interface's own dipole and the other properties are unchecked.", "properties": {"barrier for holes": {"bar": "missed, with an error in a change of 0.63 eV, where 0.5 was allowed and predicting no change gives 1.03", "least_change_taken_as_resolved": "0.65 eV"}}, "failed": {"barrier for electrons": "an error in a change of 1.63 eV, against a bar of 0.50 and 1.60 for predicting no change"}}, "known_limit": "Against 12 measured cases on GaN and SiC, ten of this method's conduction edges were within about 0.8 eV, as often high as low. MgO's was about 3 eV too low, and that of an oxide of Al and Ti 1.5 eV too high. So a change in the barrier for electrons between insulators was no better than predicting none.", "caveats": ["By our own rule, a cell is partly crystallised if its cations' strongest Bragg peak is over half a perfect crystal's. Glassy ones have 0.15 to 0.4 of it, and some lie between.", "The hybrid's gaps of these glasses can miss those of real films by about 2 eV either way. Silica's is 9.9 eV against a measured 8.9 (Afanas'ev and Stesmans, 2000), and MgO's barriers on GaN are 2.3 eV for holes and 0.1 for electrons, against a measured 1.2 and 2.8 (Supardan and colleagues, 2019)."], "against_photoemission": "This very pair wasn't compared. In the check's Al₂O₃ on 4H-SiC, the insulator's conduction edge over the channel's valence edge is 0.82 eV below one group's measured value, and the barrier for holes is 0.71 eV above one group's measured value. This design may miss by another amount.", "quench_ps": 13.8, "partly_crystallised": false, "strongest_bragg_peak_of_the_cations": 0.242, "barriers_ev": {"electrons": -0.237, "holes": 3.385}, "r2scan_gap_at_one_k_point_ev": 1.767, "largest_force_left_ev_angstrom": 0.088, "structure_from_learned_potential": {"lattice_angstrom": [[9.228, 5.328, 0.0], [-9.228, 5.328, 0.0], [0.0, 0.0, 45.386]], "sites_fractional": [["Si", 0.0029, 0.5023, 0.603], ["Si", 0.1702, 0.8385, 0.6041], ["Si", 0.0029, 0.0023, 0.603], ["Si", 0.1713, 0.336, 0.6035], ["Si", 0.3331, 0.667, 0.6031], ["Si", 0.3362, 0.1676, 0.6042], ["Si", 0.4996, 0.4978, 0.6048], ["Si", 0.6677, 0.8379, 0.6062], ["Si", 0.5008, 0.9982, 0.6047], ["Si", 0.6683, 0.3309, 0.6046], ["Si", 0.834, 0.668, 0.6047], ["Si", 0.8398, 0.1689, 0.6036], ["C", 0.1677, 0.6707, 0.5898], ["C", 0.3369, 0.0024, 0.5901], ["C", 0.1697, 0.1682, 0.5897], ["C", 0.335, 0.5007, 0.5897], ["C", 0.5017, 0.8337, 0.5901], ["C", 0.503, 0.3327, 0.5903], ["C", 0.6667, 0.669, 0.5917], ["C", 0.8353, 0.0005, 0.5903], ["C", 0.6702, 0.1658, 0.5908], ["C", 0.8331, 0.5002, 0.5907], ["C", 0.0015, 0.8347, 0.5903], ["C", 0.0039, 0.3351, 0.5897], ["Si", 0.1669, 0.6678, 0.5484], ["Si", 0.334, 0.0004, 0.5486], ["Si", 0.1673, 0.167, 0.5483], ["Si", 0.3336, 0.5, 0.5484], ["Si", 0.5006, 0.8334, 0.5487], ["Si", 0.5006, 0.3331, 0.5487], ["Si", 0.6663, 0.6673, 0.5494], ["Si", 0.8332, 0.9997, 0.5486], ["Si", 0.6671, 0.1664, 0.5488], ["Si", 0.8327, 0.4999, 0.5488], ["Si", 0.0002, 0.8335, 0.5486], ["Si", 0.0007, 0.3334, 0.5482], ["C", 0.1667, 0.5, 0.5346], ["C", 0.3333, 0.8333, 0.5346], ["C", 0.1667, 1.0, 0.5346], ["C", 0.3333, 0.3333, 0.5346], ["C", 0.5, 0.6667, 0.5346], ["C", 0.5, 0.1667, 0.5346], ["C", 0.6667, 0.5, 0.5346], ["C", 0.8333, 0.8333, 0.5346], ["C", 0.6667, 1.0, 0.5346], ["C", 0.8333, 0.3333, 0.5346], ["C", 0.0, 0.6667, 0.5346], ["C", 0.0, 0.1667, 0.5346], ["Si", 0.1667, 0.5, 0.4929], ["Si", 0.3333, 0.8333, 0.4929], ["Si", 0.1667, 1.0, 0.4929], ["Si", 0.3333, 0.3333, 0.4929], ["Si", 0.5, 0.6667, 0.4929], ["Si", 0.5, 0.1667, 0.4929], ["Si", 0.6667, 0.5, 0.4929], ["Si", 0.8333, 0.8333, 0.4929], ["Si", 0.6667, 1.0, 0.4929], ["Si", 0.8333, 0.3333, 0.4929], ["Si", 0.0, 0.6667, 0.4929], ["Si", 0.0, 0.1667, 0.4929], ["C", 0.1667, 0.6667, 0.479], ["C", 0.3333, 0.0, 0.479], ["C", 0.1667, 0.1667, 0.479], ["C", 0.3333, 0.5, 0.479], ["C", 0.5, 0.8333, 0.479], ["C", 0.5, 0.3333, 0.479], ["C", 0.6667, 0.6667, 0.479], ["C", 0.8333, 0.0, 0.479], ["C", 0.6667, 0.1667, 0.479], ["C", 0.8333, 0.5, 0.479], ["C", 0.0, 0.8333, 0.479], ["C", 0.0, 0.3333, 0.479], ["Si", 0.1667, 0.6667, 0.4374], ["Si", 0.3333, 0.0, 0.4374], ["Si", 0.1667, 0.1667, 0.4374], ["Si", 0.3333, 0.5, 0.4374], ["Si", 0.5, 0.8333, 0.4374], ["Si", 0.5, 0.3333, 0.4374], ["Si", 0.6667, 0.6667, 0.4374], ["Si", 0.8333, 0.0, 0.4374], ["Si", 0.6667, 0.1667, 0.4374], ["Si", 0.8333, 0.5, 0.4374], ["Si", 0.0, 0.8333, 0.4374], ["Si", 0.0, 0.3333, 0.4374], ["C", 1.0, 0.5, 0.4236], ["C", 0.1667, 0.8333, 0.4236], ["C", 0.0, 0.0, 0.4236], ["C", 0.1667, 0.3333, 0.4236], ["C", 0.3333, 0.6667, 0.4236], ["C", 0.3333, 0.1667, 0.4236], ["C", 0.5, 0.5, 0.4236], ["C", 0.6667, 0.8333, 0.4236], ["C", 0.5, 1.0, 0.4236], ["C", 0.6667, 0.3333, 0.4236], ["C", 0.8333, 0.6667, 0.4236], ["C", 0.8333, 0.1667, 0.4236], ["Si", 1.0, 0.5, 0.3819], ["Si", 0.1667, 0.8333, 0.3819], ["Si", 0.0, 0.0, 0.3819], ["Si", 0.1667, 0.3333, 0.3819], ["Si", 0.3333, 0.6667, 0.3819], ["Si", 0.3333, 0.1667, 0.3819], ["Si", 0.5, 0.5, 0.3819], ["Si", 0.6667, 0.8333, 0.3819], ["Si", 0.5, 1.0, 0.3819], ["Si", 0.6667, 0.3333, 0.3819], ["Si", 0.8333, 0.6667, 0.3819], ["Si", 0.8333, 0.1667, 0.3819], ["C", 0.1667, 0.6667, 0.368], ["C", 0.3333, 0.0, 0.368], ["C", 0.1667, 0.1667, 0.368], ["C", 0.3333, 0.5, 0.368], ["C", 0.5, 0.8333, 0.368], ["C", 0.5, 0.3333, 0.368], ["C", 0.6667, 0.6667, 0.368], ["C", 0.8333, 0.0, 0.368], ["C", 0.6667, 0.1667, 0.368], ["C", 0.8333, 0.5, 0.368], ["C", 0.0, 0.8333, 0.368], ["C", 0.0, 0.3333, 0.368], ["H", 0.1667, 0.6667, 0.3444], ["H", 0.3333, 0.0, 0.3444], ["H", 0.1667, 0.1667, 0.3444], ["H", 0.3333, 0.5, 0.3444], ["H", 0.5, 0.8333, 0.3444], ["H", 0.5, 0.3333, 0.3444], ["H", 0.6667, 0.6667, 0.3444], ["H", 0.8333, 0.0, 0.3444], ["H", 0.6667, 0.1667, 0.3444], ["H", 0.8333, 0.5, 0.3444], ["H", 0.0, 0.8333, 0.3444], ["H", 0.0, 0.3333, 0.3444], ["Si", 0.9925, 0.5032, 1.0], ["Si", 0.1643, 0.8399, 0.9991], ["Si", 0.0005, 0.0083, 0.9999], ["Si", 0.1641, 0.3399, 0.001], ["Si", 0.3287, 0.6725, 0.9999], ["Si", 0.334, 0.1717, 0.9997], ["Si", 0.492, 0.5065, 0.9971], ["Si", 0.6652, 0.8468, 0.997], ["Si", 0.5022, 0.0078, 0.0004], ["Si", 0.6658, 0.3413, 0.0017], ["Si", 0.8329, 0.6767, 0.9992], ["Si", 0.835, 0.1733, 0.0016], ["C", 0.1609, 0.671, 0.013], ["C", 0.3334, 0.0051, 0.0136], ["C", 0.1684, 0.1735, 0.0136], ["C", 0.33, 0.5053, 0.0142], ["C", 0.4974, 0.8389, 0.0134], ["C", 0.4971, 0.3403, 0.0129], ["C", 0.6621, 0.6736, 0.0111], ["C", 0.8334, 0.0053, 0.0141], ["C", 0.6679, 0.1738, 0.0147], ["C", 0.8306, 0.5078, 0.0143], ["C", 0.9996, 0.841, 0.0137], ["C", 0.9991, 0.3401, 0.0146], ["Si", 0.1655, 0.6674, 0.055], ["Si", 0.3333, 0.0006, 0.0553], ["Si", 0.1672, 0.1677, 0.0554], ["Si", 0.3332, 0.5009, 0.0554], ["Si", 0.4999, 0.8342, 0.055], ["Si", 0.4991, 0.3349, 0.055], ["Si", 0.6654, 0.6681, 0.054], ["Si", 0.833, 1.0, 0.0553], ["Si", 0.6669, 0.1675, 0.0559], ["Si", 0.8331, 0.5016, 0.0556], ["Si", 0.9998, 0.8346, 0.0552], ["Si", 0.0001, 0.3347, 0.0559], ["C", 0.1667, 0.5, 0.0692], ["C", 0.3333, 0.8333, 0.0692], ["C", 0.1667, 1.0, 0.0692], ["C", 0.3333, 0.3333, 0.0692], ["C", 0.5, 0.6667, 0.0692], ["C", 0.5, 0.1667, 0.0692], ["C", 0.6667, 0.5, 0.0692], ["C", 0.8333, 0.8333, 0.0692], ["C", 0.6667, 1.0, 0.0692], ["C", 0.8333, 0.3333, 0.0692], ["C", 0.0, 0.6667, 0.0692], ["C", 0.0, 0.1667, 0.0692], ["Si", 0.1667, 0.5, 0.111], ["Si", 0.3333, 0.8333, 0.111], ["Si", 0.1667, 1.0, 0.111], ["Si", 0.3333, 0.3333, 0.111], ["Si", 0.5, 0.6667, 0.111], ["Si", 0.5, 0.1667, 0.111], ["Si", 0.6667, 0.5, 0.111], ["Si", 0.8333, 0.8333, 0.111], ["Si", 0.6667, 1.0, 0.111], ["Si", 0.8333, 0.3333, 0.111], ["Si", 0.0, 0.6667, 0.111], ["Si", 0.0, 0.1667, 0.111], ["C", 0.1667, 0.6667, 0.1248], ["C", 0.3333, 0.0, 0.1248], ["C", 0.1667, 0.1667, 0.1248], ["C", 0.3333, 0.5, 0.1248], ["C", 0.5, 0.8333, 0.1248], ["C", 0.5, 0.3333, 0.1248], ["C", 0.6667, 0.6667, 0.1248], ["C", 0.8333, 0.0, 0.1248], ["C", 0.6667, 0.1667, 0.1248], ["C", 0.8333, 0.5, 0.1248], ["C", 0.0, 0.8333, 0.1248], ["C", 0.0, 0.3333, 0.1248], ["Si", 0.1667, 0.6667, 0.1664], ["Si", 0.3333, 0.0, 0.1664], ["Si", 0.1667, 0.1667, 0.1664], ["Si", 0.3333, 0.5, 0.1664], ["Si", 0.5, 0.8333, 0.1664], ["Si", 0.5, 0.3333, 0.1664], ["Si", 0.6667, 0.6667, 0.1664], ["Si", 0.8333, 0.0, 0.1664], ["Si", 0.6667, 0.1667, 0.1664], ["Si", 0.8333, 0.5, 0.1664], ["Si", 0.0, 0.8333, 0.1664], ["Si", 0.0, 0.3333, 0.1664], ["C", 1.0, 0.5, 0.1802], ["C", 0.1667, 0.8333, 0.1802], ["C", 0.0, 0.0, 0.1802], ["C", 0.1667, 0.3333, 0.1802], ["C", 0.3333, 0.6667, 0.1802], ["C", 0.3333, 0.1667, 0.1802], ["C", 0.5, 0.5, 0.1802], ["C", 0.6667, 0.8333, 0.1802], ["C", 0.5, 1.0, 0.1802], ["C", 0.6667, 0.3333, 0.1802], ["C", 0.8333, 0.6667, 0.1802], ["C", 0.8333, 0.1667, 0.1802], ["Si", 1.0, 0.5, 0.2219], ["Si", 0.1667, 0.8333, 0.2219], ["Si", 0.0, 0.0, 0.2219], ["Si", 0.1667, 0.3333, 0.2219], ["Si", 0.3333, 0.6667, 0.2219], ["Si", 0.3333, 0.1667, 0.2219], ["Si", 0.5, 0.5, 0.2219], ["Si", 0.6667, 0.8333, 0.2219], ["Si", 0.5, 1.0, 0.2219], ["Si", 0.6667, 0.3333, 0.2219], ["Si", 0.8333, 0.6667, 0.2219], ["Si", 0.8333, 0.1667, 0.2219], ["C", 0.1667, 0.6667, 0.2358], ["C", 0.3333, 0.0, 0.2358], ["C", 0.1667, 0.1667, 0.2358], ["C", 0.3333, 0.5, 0.2358], ["C", 0.5, 0.8333, 0.2358], ["C", 0.5, 0.3333, 0.2358], ["C", 0.6667, 0.6667, 0.2358], ["C", 0.8333, 0.0, 0.2358], ["C", 0.6667, 0.1667, 0.2358], ["C", 0.8333, 0.5, 0.2358], ["C", 0.0, 0.8333, 0.2358], ["C", 0.0, 0.3333, 0.2358], ["H", 0.1667, 0.6667, 0.2594], ["H", 0.3333, 0.0, 0.2594], ["H", 0.1667, 0.1667, 0.2594], ["H", 0.3333, 0.5, 0.2594], ["H", 0.5, 0.8333, 0.2594], ["H", 0.5, 0.3333, 0.2594], ["H", 0.6667, 0.6667, 0.2594], ["H", 0.8333, 0.0, 0.2594], ["H", 0.6667, 0.1667, 0.2594], ["H", 0.8333, 0.5, 0.2594], ["H", 0.0, 0.8333, 0.2594], ["H", 0.0, 0.3333, 0.2594], ["O", 0.5966, 0.6372, 0.8114], ["Al", 0.6773, 0.0382, 0.9412], ["O", 0.4296, 0.4515, 0.8868], ["O", 0.4767, 0.338, 0.837], ["Nb", 0.2201, 0.6057, 0.8764], ["O", 0.6585, 0.3394, 0.9655], ["O", 0.1538, 0.3413, 0.9639], ["Al", 0.242, 0.3167, 0.8857], ["O", 0.6735, 0.862, 0.6423], ["O", 0.5039, 0.3233, 0.6869], ["O", 0.9995, 0.8338, 0.8595], ["O", 0.1003, 0.168, 0.7586], ["Al", 0.2037, 0.0961, 0.7737], ["O", 0.1635, 0.8536, 0.9634], ["Nb", 0.9301, 0.2207, 0.8812], ["O", 0.513, 0.6265, 0.7436], ["O", 0.7003, 0.6887, 0.6962], ["Al", 0.9902, 0.7668, 0.77], ["O", 0.8379, 0.1873, 0.7465], ["O", 0.0079, 0.4992, 0.6381], ["O", 0.1219, 0.4384, 0.7457], ["O", 0.0167, 0.0326, 0.964], ["Al", 0.3174, 0.9614, 0.7393], ["Nb", 0.8244, 0.4181, 0.932], ["O", 0.1169, 0.3526, 0.8646], ["O", 0.1078, 0.2173, 0.912], ["O", 0.5937, 0.8533, 0.7935], ["Al", 0.8386, 0.7525, 0.6727], ["O", 0.6667, 0.311, 0.6409], ["O", 0.5055, 0.0279, 0.7491], ["O", 0.303, 0.9799, 0.7005], ["Al", 0.2183, 0.9995, 0.9397], ["O", 0.6263, 0.758, 0.8673], ["O", 0.4797, 0.7755, 0.6894], ["O", 0.2825, 0.7749, 0.7457], ["O", 0.1439, 0.923, 0.7569], ["Nb", 0.012, 0.2319, 0.7323], ["O", 0.0435, 0.7483, 0.8062], ["O", 0.2604, 0.5257, 0.91], ["O", 0.0125, 0.866, 0.6865], ["O", 0.1786, 0.8649, 0.6401], ["Al", 0.9108, 0.7583, 0.9296], ["O", 0.043, 0.5763, 0.8596], ["O", 0.8991, 0.0202, 0.8714], ["O", 0.7874, 0.2117, 0.8563], ["O", 0.6896, 0.9162, 0.735], ["O", 0.6677, 0.8848, 0.9624], ["Al", 0.3045, 0.5087, 0.9474], ["Al", 0.9945, 0.4707, 0.6744], ["O", 0.9759, 0.6224, 0.7479], ["Al", 0.5282, 0.6429, 0.7047], ["O", 0.8661, 0.1712, 0.6401], ["Al", 0.3644, 0.3464, 0.6657], ["Nb", 0.1292, 0.6088, 0.7341], ["O", 0.0101, 0.0169, 0.6399], ["O", 0.4837, 0.4757, 0.6397], ["O", 0.9588, 0.483, 0.9641], ["Nb", 0.1932, 0.9955, 0.671], ["Nb", 0.6525, 0.29, 0.6826], ["O", 0.5243, 0.0347, 0.9644], ["Al", 0.7276, 0.9002, 0.8951], ["Al", 0.4454, 0.9776, 0.8909], ["O", 0.0226, 0.334, 0.6901], ["Nb", 0.9487, 0.6624, 0.8403], ["O", 0.157, 0.615, 0.6913], ["Al", 0.6633, 0.0657, 0.7292], ["Al", 0.3432, 0.1546, 0.8421], ["O", 0.3295, 0.1673, 0.6406], ["Al", 0.5164, 0.1817, 0.9436], ["Nb", 0.6207, 0.4761, 0.8145], ["O", 0.1994, 0.1857, 0.6829], ["O", 0.8381, 0.674, 0.6402], ["O", 0.6739, 0.2048, 0.9237], ["O", 0.8378, 0.0689, 0.9185], ["O", 0.6479, 0.0897, 0.6904], ["O", 0.3781, 0.0536, 0.9177], ["O", 0.8469, 0.1769, 0.9654], ["O", 0.365, 0.4982, 0.6883], ["O", 0.344, 0.1614, 0.9625], ["Al", 0.0505, 0.9939, 0.8798], ["O", 0.4573, 0.4997, 0.9614], ["O", 0.6699, 0.282, 0.7304], ["Nb", 0.5349, 0.7649, 0.8326], ["O", 0.3384, 0.6335, 0.8429], ["O", 0.3159, 0.6586, 0.9645], ["O", 0.5808, 0.9387, 0.9054], ["O", 0.5648, 0.9445, 0.8425], ["O", 0.8445, 0.6863, 0.9639], ["O", 0.2493, 0.0997, 0.8097], ["Nb", 0.6606, 0.782, 0.7629], ["Nb", 0.6295, 0.5574, 0.8926], ["O", 0.2969, 0.7957, 0.8852], ["O", 0.2215, 0.1493, 0.8697], ["O", 0.9025, 0.6011, 0.9133], ["O", 0.8347, 0.4524, 0.6883], ["O", 0.4609, 0.0948, 0.859], ["O", 0.8099, 0.5084, 0.8129], ["O", 0.7543, 0.754, 0.9117], ["O", 0.8337, 0.7795, 0.7699], ["O", 0.3245, 0.6637, 0.6382], ["O", 0.9398, 0.3605, 0.9088], ["Al", 0.3198, 0.6273, 0.6743], ["O", 0.9356, 0.0797, 0.7018], ["Nb", 0.5603, 0.2335, 0.764], ["Nb", 0.0127, 0.1716, 0.6653], ["Al", 0.6174, 0.1279, 0.8372], ["O", 0.5692, 0.4113, 0.7754], ["O", 0.0633, 0.9243, 0.9154], ["O", 0.6339, 0.4188, 0.9152], ["O", 0.7317, 0.5706, 0.8581], ["Al", 0.5809, 0.9289, 0.6653], ["O", 0.6114, 0.1981, 0.8025], ["Al", 0.9975, 0.1686, 0.9446], ["O", 0.5006, 0.992, 0.6403], ["O", 0.3648, 0.1552, 0.7521], ["O", 0.175, 0.3284, 0.6403]]}, "structure_after_r2scan": {"lattice_angstrom": [[9.228, 5.328, 0.0], [-9.228, 5.328, 0.0], [0.0, 0.0, 45.386]], "sites_fractional": [["Si", 0.0019, 0.4981, 0.6034], ["Si", 0.1694, 0.8346, 0.6036], ["Si", 0.0017, 0.9978, 0.6026], ["Si", 0.1698, 0.3317, 0.6031], ["Si", 0.3328, 0.6635, 0.6029], ["Si", 0.3351, 0.1634, 0.6039], ["Si", 0.4989, 0.4932, 0.6049], ["Si", 0.6667, 0.8332, 0.6055], ["Si", 0.4999, 0.9943, 0.6045], ["Si", 0.6674, 0.3271, 0.6041], ["Si", 0.8334, 0.6641, 0.6045], ["Si", 0.8387, 0.1649, 0.6031], ["C", 0.1667, 0.6666, 0.59], ["C", 0.3362, 0.9989, 0.5901], ["C", 0.1688, 0.1647, 0.5897], ["C", 0.3345, 0.4973, 0.5899], ["C", 0.5006, 0.8302, 0.5899], ["C", 0.5021, 0.3291, 0.5902], ["C", 0.6659, 0.6647, 0.5917], ["C", 0.8344, 0.9969, 0.59], ["C", 0.6691, 0.1621, 0.5907], ["C", 0.833, 0.4968, 0.5908], ["C", 0.0006, 0.831, 0.5902], ["C", 0.0029, 0.3321, 0.5897], ["Si", 0.1665, 0.6671, 0.5484], ["Si", 0.3341, 0.9999, 0.5485], ["Si", 0.1672, 0.1664, 0.5482], ["Si", 0.3336, 0.4994, 0.5484], ["Si", 0.5003, 0.8328, 0.5486], ["Si", 0.5004, 0.3325, 0.5486], ["Si", 0.666, 0.6664, 0.5492], ["Si", 0.8331, 0.9991, 0.5484], ["Si", 0.667, 0.1657, 0.5486], ["Si", 0.8327, 0.4993, 0.5487], ["Si", 0.0, 0.8328, 0.5484], ["Si", 0.0006, 0.3331, 0.5482], ["C", 0.1667, 0.5, 0.5346], ["C", 0.3333, 0.8333, 0.5346], ["C", 0.1667, 1.0, 0.5346], ["C", 0.3333, 0.3333, 0.5346], ["C", 0.5, 0.6667, 0.5346], ["C", 0.5, 0.1667, 0.5346], ["C", 0.6667, 0.5, 0.5346], ["C", 0.8333, 0.8333, 0.5346], ["C", 0.6667, 1.0, 0.5346], ["C", 0.8333, 0.3333, 0.5346], ["C", 0.0, 0.6667, 0.5346], ["C", 0.0, 0.1667, 0.5346], ["Si", 0.1667, 0.5, 0.4929], ["Si", 0.3333, 0.8333, 0.4929], ["Si", 0.1667, 1.0, 0.4929], ["Si", 0.3333, 0.3333, 0.4929], ["Si", 0.5, 0.6667, 0.4929], ["Si", 0.5, 0.1667, 0.4929], ["Si", 0.6667, 0.5, 0.4929], ["Si", 0.8333, 0.8333, 0.4929], ["Si", 0.6667, 1.0, 0.4929], ["Si", 0.8333, 0.3333, 0.4929], ["Si", 0.0, 0.6667, 0.4929], ["Si", 0.0, 0.1667, 0.4929], ["C", 0.1667, 0.6667, 0.479], ["C", 0.3333, 0.0, 0.479], ["C", 0.1667, 0.1667, 0.479], ["C", 0.3333, 0.5, 0.479], ["C", 0.5, 0.8333, 0.479], ["C", 0.5, 0.3333, 0.479], ["C", 0.6667, 0.6667, 0.479], ["C", 0.8333, 0.0, 0.479], ["C", 0.6667, 0.1667, 0.479], ["C", 0.8333, 0.5, 0.479], ["C", 0.0, 0.8333, 0.479], ["C", 0.0, 0.3333, 0.479], ["Si", 0.1667, 0.6667, 0.4374], ["Si", 0.3333, 0.0, 0.4374], ["Si", 0.1667, 0.1667, 0.4374], ["Si", 0.3333, 0.5, 0.4374], ["Si", 0.5, 0.8333, 0.4374], ["Si", 0.5, 0.3333, 0.4374], ["Si", 0.6667, 0.6667, 0.4374], ["Si", 0.8333, 0.0, 0.4374], ["Si", 0.6667, 0.1667, 0.4374], ["Si", 0.8333, 0.5, 0.4374], ["Si", 0.0, 0.8333, 0.4374], ["Si", 0.0, 0.3333, 0.4374], ["C", 1.0, 0.5, 0.4236], ["C", 0.1667, 0.8333, 0.4236], ["C", 0.0, 0.0, 0.4236], ["C", 0.1667, 0.3333, 0.4236], ["C", 0.3333, 0.6667, 0.4236], ["C", 0.3333, 0.1667, 0.4236], ["C", 0.5, 0.5, 0.4236], ["C", 0.6667, 0.8333, 0.4236], ["C", 0.5, 1.0, 0.4236], ["C", 0.6667, 0.3333, 0.4236], ["C", 0.8333, 0.6667, 0.4236], ["C", 0.8333, 0.1667, 0.4236], ["Si", 1.0, 0.5, 0.3819], ["Si", 0.1667, 0.8333, 0.3819], ["Si", 0.0, 0.0, 0.3819], ["Si", 0.1667, 0.3333, 0.3819], ["Si", 0.3333, 0.6667, 0.3819], ["Si", 0.3333, 0.1667, 0.3819], ["Si", 0.5, 0.5, 0.3819], ["Si", 0.6667, 0.8333, 0.3819], ["Si", 0.5, 1.0, 0.3819], ["Si", 0.6667, 0.3333, 0.3819], ["Si", 0.8333, 0.6667, 0.3819], ["Si", 0.8333, 0.1667, 0.3819], ["C", 0.1667, 0.6667, 0.368], ["C", 0.3333, 0.0, 0.368], ["C", 0.1667, 0.1667, 0.368], ["C", 0.3333, 0.5, 0.368], ["C", 0.5, 0.8333, 0.368], ["C", 0.5, 0.3333, 0.368], ["C", 0.6667, 0.6667, 0.368], ["C", 0.8333, 0.0, 0.368], ["C", 0.6667, 0.1667, 0.368], ["C", 0.8333, 0.5, 0.368], ["C", 0.0, 0.8333, 0.368], ["C", 0.0, 0.3333, 0.368], ["H", 0.1667, 0.6667, 0.3444], ["H", 0.3333, 0.0, 0.3444], ["H", 0.1667, 0.1667, 0.3444], ["H", 0.3333, 0.5, 0.3444], ["H", 0.5, 0.8333, 0.3444], ["H", 0.5, 0.3333, 0.3444], ["H", 0.6667, 0.6667, 0.3444], ["H", 0.8333, 0.0, 0.3444], ["H", 0.6667, 0.1667, 0.3444], ["H", 0.8333, 0.5, 0.3444], ["H", 0.0, 0.8333, 0.3444], ["H", 0.0, 0.3333, 0.3444], ["Si", 0.9926, 0.4989, 0.0], ["Si", 0.1642, 0.835, 0.9996], ["Si", 0.0005, 0.0032, 0.0003], ["Si", 0.1639, 0.3351, 0.0011], ["Si", 0.3289, 0.6682, 0.9997], ["Si", 0.3337, 0.1669, 0.9994], ["Si", 0.4933, 0.5021, 0.9973], ["Si", 0.6652, 0.8416, 0.9975], ["Si", 0.5018, 0.0036, 0.0003], ["Si", 0.6662, 0.3359, 0.0021], ["Si", 0.8327, 0.6716, 0.9999], ["Si", 0.835, 0.1688, 0.0016], ["C", 0.1614, 0.6668, 0.0129], ["C", 0.3333, 0.0014, 0.0135], ["C", 0.1687, 0.1696, 0.0135], ["C", 0.3305, 0.5015, 0.014], ["C", 0.4971, 0.8349, 0.0132], ["C", 0.4976, 0.3361, 0.0126], ["C", 0.6626, 0.6697, 0.0113], ["C", 0.8335, 0.0015, 0.0142], ["C", 0.668, 0.1692, 0.0147], ["C", 0.8308, 0.5034, 0.0144], ["C", 0.9995, 0.8367, 0.014], ["C", 0.9991, 0.3363, 0.0144], ["Si", 0.1654, 0.6664, 0.0551], ["Si", 0.3333, 0.0, 0.0553], ["Si", 0.1675, 0.1671, 0.0554], ["Si", 0.3331, 0.5002, 0.0553], ["Si", 0.4995, 0.8334, 0.055], ["Si", 0.499, 0.334, 0.055], ["Si", 0.6653, 0.6673, 0.0542], ["Si", 0.833, 0.9994, 0.0554], ["Si", 0.667, 0.1666, 0.0559], ["Si", 0.8332, 0.5008, 0.0557], ["Si", 0.9998, 0.834, 0.0554], ["Si", 1.0, 0.3341, 0.0558], ["C", 0.1667, 0.5, 0.0692], ["C", 0.3333, 0.8333, 0.0692], ["C", 0.1667, 1.0, 0.0692], ["C", 0.3333, 0.3333, 0.0692], ["C", 0.5, 0.6667, 0.0692], ["C", 0.5, 0.1667, 0.0692], ["C", 0.6667, 0.5, 0.0692], ["C", 0.8333, 0.8333, 0.0692], ["C", 0.6667, 1.0, 0.0692], ["C", 0.8333, 0.3333, 0.0692], ["C", 0.0, 0.6667, 0.0692], ["C", 0.0, 0.1667, 0.0692], ["Si", 0.1667, 0.5, 0.111], ["Si", 0.3333, 0.8333, 0.111], ["Si", 0.1667, 1.0, 0.111], ["Si", 0.3333, 0.3333, 0.111], ["Si", 0.5, 0.6667, 0.111], ["Si", 0.5, 0.1667, 0.111], ["Si", 0.6667, 0.5, 0.111], ["Si", 0.8333, 0.8333, 0.111], ["Si", 0.6667, 1.0, 0.111], ["Si", 0.8333, 0.3333, 0.111], ["Si", 0.0, 0.6667, 0.111], ["Si", 0.0, 0.1667, 0.111], ["C", 0.1667, 0.6667, 0.1248], ["C", 0.3333, 0.0, 0.1248], ["C", 0.1667, 0.1667, 0.1248], ["C", 0.3333, 0.5, 0.1248], ["C", 0.5, 0.8333, 0.1248], ["C", 0.5, 0.3333, 0.1248], ["C", 0.6667, 0.6667, 0.1248], ["C", 0.8333, 0.0, 0.1248], ["C", 0.6667, 0.1667, 0.1248], ["C", 0.8333, 0.5, 0.1248], ["C", 0.0, 0.8333, 0.1248], ["C", 0.0, 0.3333, 0.1248], ["Si", 0.1667, 0.6667, 0.1664], ["Si", 0.3333, 0.0, 0.1664], ["Si", 0.1667, 0.1667, 0.1664], ["Si", 0.3333, 0.5, 0.1664], ["Si", 0.5, 0.8333, 0.1664], ["Si", 0.5, 0.3333, 0.1664], ["Si", 0.6667, 0.6667, 0.1664], ["Si", 0.8333, 0.0, 0.1664], ["Si", 0.6667, 0.1667, 0.1664], ["Si", 0.8333, 0.5, 0.1664], ["Si", 0.0, 0.8333, 0.1664], ["Si", 0.0, 0.3333, 0.1664], ["C", 1.0, 0.5, 0.1802], ["C", 0.1667, 0.8333, 0.1802], ["C", 0.0, 0.0, 0.1802], ["C", 0.1667, 0.3333, 0.1802], ["C", 0.3333, 0.6667, 0.1802], ["C", 0.3333, 0.1667, 0.1802], ["C", 0.5, 0.5, 0.1802], ["C", 0.6667, 0.8333, 0.1802], ["C", 0.5, 1.0, 0.1802], ["C", 0.6667, 0.3333, 0.1802], ["C", 0.8333, 0.6667, 0.1802], ["C", 0.8333, 0.1667, 0.1802], ["Si", 1.0, 0.5, 0.2219], ["Si", 0.1667, 0.8333, 0.2219], ["Si", 0.0, 0.0, 0.2219], ["Si", 0.1667, 0.3333, 0.2219], ["Si", 0.3333, 0.6667, 0.2219], ["Si", 0.3333, 0.1667, 0.2219], ["Si", 0.5, 0.5, 0.2219], ["Si", 0.6667, 0.8333, 0.2219], ["Si", 0.5, 1.0, 0.2219], ["Si", 0.6667, 0.3333, 0.2219], ["Si", 0.8333, 0.6667, 0.2219], ["Si", 0.8333, 0.1667, 0.2219], ["C", 0.1667, 0.6667, 0.2358], ["C", 0.3333, 0.0, 0.2358], ["C", 0.1667, 0.1667, 0.2358], ["C", 0.3333, 0.5, 0.2358], ["C", 0.5, 0.8333, 0.2358], ["C", 0.5, 0.3333, 0.2358], ["C", 0.6667, 0.6667, 0.2358], ["C", 0.8333, 0.0, 0.2358], ["C", 0.6667, 0.1667, 0.2358], ["C", 0.8333, 0.5, 0.2358], ["C", 0.0, 0.8333, 0.2358], ["C", 0.0, 0.3333, 0.2358], ["H", 0.1667, 0.6667, 0.2594], ["H", 0.3333, 0.0, 0.2594], ["H", 0.1667, 0.1667, 0.2594], ["H", 0.3333, 0.5, 0.2594], ["H", 0.5, 0.8333, 0.2594], ["H", 0.5, 0.3333, 0.2594], ["H", 0.6667, 0.6667, 0.2594], ["H", 0.8333, 0.0, 0.2594], ["H", 0.6667, 0.1667, 0.2594], ["H", 0.8333, 0.5, 0.2594], ["H", 0.0, 0.8333, 0.2594], ["H", 0.0, 0.3333, 0.2594], ["O", 0.5964, 0.6005, 0.8142], ["Al", 0.6765, 0.026, 0.9418], ["O", 0.4312, 0.4293, 0.8871], ["O", 0.4683, 0.3008, 0.8376], ["Nb", 0.2226, 0.5829, 0.8761], ["O", 0.662, 0.3282, 0.9657], ["O", 0.1535, 0.3336, 0.9638], ["Al", 0.2439, 0.2907, 0.8855], ["O", 0.6708, 0.853, 0.6416], ["O", 0.5016, 0.3041, 0.6872], ["O", 0.9938, 0.8042, 0.8602], ["O", 0.092, 0.1224, 0.7587], ["Al", 0.1979, 0.0539, 0.7744], ["O", 0.1631, 0.8434, 0.9638], ["Nb", 0.9323, 0.2022, 0.8822], ["O", 0.5117, 0.6026, 0.742], ["O", 0.7006, 0.6723, 0.6963], ["Al", 0.9874, 0.7254, 0.7699], ["O", 0.8446, 0.1629, 0.7468], ["O", 0.0065, 0.4915, 0.6386], ["O", 0.1378, 0.4051, 0.7456], ["O", 0.0167, 0.0234, 0.9642], ["Al", 0.3169, 0.9285, 0.7387], ["Nb", 0.8191, 0.3954, 0.933], ["O", 0.1202, 0.3304, 0.8649], ["O", 0.1075, 0.2007, 0.9121], ["O", 0.6012, 0.8147, 0.7922], ["Al", 0.8396, 0.7397, 0.6729], ["O", 0.6645, 0.3025, 0.6406], ["O", 0.5061, 0.9978, 0.7486], ["O", 0.3017, 0.9603, 0.7002], ["Al", 0.216, 0.9871, 0.9401], ["O", 0.6268, 0.7363, 0.8677], ["O", 0.4775, 0.7575, 0.6887], ["O", 0.2866, 0.7422, 0.7448], ["O", 0.1436, 0.882, 0.7575], ["Nb", 0.0162, 0.1999, 0.7324], ["O", 0.0298, 0.7101, 0.8071], ["O", 0.2642, 0.5127, 0.9103], ["O", 0.0128, 0.8545, 0.6865], ["O", 0.1783, 0.8584, 0.6399], ["Al", 0.9044, 0.7414, 0.9303], ["O", 0.041, 0.5491, 0.8607], ["O", 0.8963, 0.9968, 0.8722], ["O", 0.786, 0.1846, 0.8572], ["O", 0.6942, 0.8967, 0.7334], ["O", 0.6678, 0.8756, 0.9627], ["Al", 0.3062, 0.5003, 0.9481], ["Al", 0.9894, 0.4534, 0.6745], ["O", 0.9815, 0.58, 0.7494], ["Al", 0.5262, 0.6249, 0.7032], ["O", 0.8654, 0.1657, 0.6398], ["Al", 0.3639, 0.3306, 0.6651], ["Nb", 0.1361, 0.5722, 0.7344], ["O", 0.0087, 0.0084, 0.6397], ["O", 0.4826, 0.4662, 0.6398], ["O", 0.9582, 0.4763, 0.9637], ["Nb", 0.1931, 0.984, 0.6712], ["Nb", 0.6485, 0.269, 0.6814], ["O", 0.5243, 0.0289, 0.9641], ["Al", 0.7247, 0.8805, 0.8956], ["Al", 0.4398, 0.9535, 0.8924], ["O", 0.0145, 0.3156, 0.691], ["Nb", 0.9397, 0.6295, 0.8419], ["O", 0.155, 0.5934, 0.6915], ["Al", 0.6692, 0.0494, 0.7284], ["Al", 0.3378, 0.1181, 0.8428], ["O", 0.3283, 0.1605, 0.6405], ["Al", 0.5155, 0.1774, 0.9421], ["Nb", 0.6131, 0.4363, 0.8147], ["O", 0.1986, 0.1743, 0.6833], ["O", 0.8386, 0.6673, 0.64], ["O", 0.6745, 0.1878, 0.9236], ["O", 0.8379, 0.0552, 0.9187], ["O", 0.6473, 0.0704, 0.6896], ["O", 0.3741, 0.0364, 0.9176], ["O", 0.8473, 0.1701, 0.9651], ["O", 0.3618, 0.4814, 0.6875], ["O", 0.3427, 0.153, 0.9619], ["Al", 0.0442, 0.9657, 0.8796], ["O", 0.4596, 0.4926, 0.9615], ["O", 0.6695, 0.2495, 0.7305], ["Nb", 0.5385, 0.7356, 0.8324], ["O", 0.3396, 0.6087, 0.8425], ["O", 0.3158, 0.6511, 0.9643], ["O", 0.5793, 0.9205, 0.9058], ["O", 0.5689, 0.9173, 0.8393], ["O", 0.8434, 0.6761, 0.9646], ["O", 0.2434, 0.0583, 0.8105], ["Nb", 0.6667, 0.7568, 0.7598], ["Nb", 0.6305, 0.5303, 0.8951], ["O", 0.2957, 0.7724, 0.885], ["O", 0.2169, 0.1197, 0.87], ["O", 0.8699, 0.5734, 0.9129], ["O", 0.8279, 0.4309, 0.6887], ["O", 0.4585, 0.0614, 0.8592], ["O", 0.8014, 0.4684, 0.8156], ["O", 0.7473, 0.7339, 0.9127], ["O", 0.8322, 0.74, 0.7676], ["O", 0.3268, 0.6606, 0.6382], ["O", 0.9395, 0.3434, 0.9092], ["Al", 0.3168, 0.6104, 0.6733], ["O", 0.9353, 0.06, 0.7004], ["Nb", 0.5578, 0.2006, 0.764], ["Nb", 0.0104, 0.1625, 0.6643], ["Al", 0.6173, 0.0994, 0.8376], ["O", 0.5622, 0.3765, 0.7754], ["O", 0.0587, 0.9028, 0.9156], ["O", 0.6075, 0.3729, 0.9168], ["O", 0.7263, 0.5381, 0.8603], ["Al", 0.5736, 0.9119, 0.6643], ["O", 0.609, 0.169, 0.8027], ["Al", 0.9989, 0.1593, 0.945], ["O", 0.4988, 0.9853, 0.6404], ["O", 0.3602, 0.1186, 0.7531], ["O", 0.1716, 0.3198, 0.6402]]}, "definitions": "The barrier for holes is the channel's valence edge less the insulator's, and that for electrons is the insulator's conduction edge less the channel's. By our own rule, the glass's valence edge passes over one filled level for every 20 anions, which in oxides usually puts it 0.2 to 0.7 eV under the highest, and with nitrogen can put it further. Its conduction edge passes over up to as many empty levels that are spread over fewer than ten atoms.", "run_times": ["r²SCAN and HSE06 on the channel's crystal (8 atoms): 8 s on 16 vCPUs (Intel Xeon).", "melt, quench and vibrations of the glass with PET-MAD, 6 runs (110 atoms): 2,192 to 2,591 s each on 4 vCPUs (AMD EPYC).", "r²SCAN relaxation of the glass in the DFT code, 6 runs (110 atoms): 240 to 604 s each on 16 vCPUs (AMD EPYC, Intel Xeon).", "levels of the glass in the DFT code, once with HSE06 and twice with dielectric-dependent PBE0, 6 runs (110 atoms): 267 to 481 s each on 16 vCPUs (AMD EPYC, Intel Xeon).", "melt and quench of the insulator on the channel with PET-MAD, 10 runs (284 atoms): 1,084 to 2,249 s each on 16 vCPUs (AMD EPYC).", "r²SCAN relaxation of the stack in the DFT code, 10 runs (380 atoms): 243 to 581 s each on 16 vCPUs (Intel Xeon)."]}